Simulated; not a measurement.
{"material": "amorphous Nb₂O₅", "defect": "interstitial Cu", "method": "These results are calculated by density functional theory, in the hybrid HSE06 unless a key names another functional. The film is modelled by 6 periodic cells, with no surface, which were chosen from 8 for a low energy and a wide gap. First the learned potential PET-MAD-S 1.6 quenched them from the melt at about 60 K/ps, with springs to keep hot anions from pairing. r²SCAN then aged each by keeping whichever of over 100 local disturbances lowered it, and r²SCAN+rVV10 relaxed it to zero stress. Plain r²SCAN then relaxed its atoms once more. Each site is a random hollow of a cell. The film only relaxes about the defect, and isn't melted or annealed with it, so an impurity that was there during growth may be bonded otherwise. The search can move the defect by a bond or more, and to another place at each charge. Our plane-wave PAW DFT code relaxed each charge at fixed volume and spin, first in r²SCAN (500 eV) from distorted starts and from the neighbouring charges' structures, and then in HSE06 (450 eV) from the best of those, at Γ. Spin–orbit coupling and zero-point motion are left out. Charged cells have Kumagai and Oba's correction, and vertical levels that of Gake et al., both in our own code, with the film's dielectric constants from perturbation theory in r²SCAN, at Γ in one to three of its cells. A carrier that is trapped away from the defect gets a point charge of its own, even in a neutral cell. Where such a neutral has one pair and no spin, the defect's point charge is shifted by the dipole of the ions' moves. With a distant carrier the correction is rough, and can be off by more than the error stated below.", "known_error": "In our tests, mostly on vacancies, H and main-group guests in oxides and nitrides, a site's thermodynamic level in HSE06 moved by 0.05 eV in VASP at the same structures (root mean square), by 0.2 in a cell four times as large, and by 0.2 with 60% more starts, which moved a mean of six sites by 0.1. Most hardly moved, and a few by 1 eV or more. Those starts moved HSE06's vertical levels by 0.4 eV, and formation energies in both HSE06 and r²SCAN by 0.2, apart from two sites in Si₃N₄. Where we compared them, HSE06's gaps of such cells lay from about 1.5 eV under measured ones (SiO₂ and AlN) to about 1 over (Nb₂O₅), so whether a level near an edge is in a real film's gap isn't settled.", "check_against_measurements": "In HSE06, eleven vertical levels in amorphous oxides were 0.9 eV from measured absorption, photoemission and detrapping energies (root mean square), which misses our bar of 0.6, though an absorption also has the attraction that these leave out. The error in a change was 1.2 eV, against 2.1 for predicting none. HSE06's thermodynamic levels in two silicate glasses failed against redox potentials in melts: under 80% of pairs were in order, and changes were worse than predicting none. A melt compensates each charge and these cells don't, and the errors follow the defect's charge, by about 1 eV for each unit.", "warnings": ["Some of these results are doubtful; see the notes after them."], "definitions": "A level is the Fermi level at which two relaxed charges are equal in energy, whatever barrier lies between them. A vertical level keeps the atoms of its first charge, and has no attraction between electron and hole. Each method's edges are its own highest filled and lowest empty levels of the same cell with nothing added. They can be tail states, and they and the film's own traps can lie on the miscoordinated atoms that a fast quench leaves. U is the level at which a charge gains an electron less that at which it loses one. It is given only at sites where every carrier is on or beside the defect, and the spin on the Cu changes in both steps with no bond between anions made or broken, so its mean needn't be the difference of the mean levels. A carrier counts as spread if under about half of it lies in a sphere of 15 atoms' volume. So small a cell can't hold a shallow, hydrogen-like state. A state with no unpaired electron is spin-restricted. Some vertical levels' final states were also tried with two unpaired electrons, of parallel or opposed spins, and the lowest that is on or beside the defect counts. Each method has its own state of each charge, which is the lowest that it found before any correction, except that one with a spread carrier has to be 0.7 eV lower to count, and one with a carrier trapped elsewhere 0.5 eV. Charges that weren't tried can be lower, as the film itself can trap further carriers. A bond is any contact within 0.45 Å of the covalent radii's sum that no third atom bridges at over 80°. But two cations, or two anions, that have two N or O neighbours in common count as bonded only if they share a filled orbital near the gap. Formation energies have the Fermi level at the method's own valence edge, and exchange atoms with fcc Cu. They leave out what the glass itself gained, where undoing the defect shows a gain. If the Cu held all the change, its formal valence would be the charge.", "charges_tried": ["+3", "+2", "+1", "0", "−1"], "sites": 6, "levels": [{"charges": "+3/+2", "above_valence_edge_in_hse06_ev": {"mean": 0.92, "standard_deviation": 0.2, "sites": 6}, "below_conduction_edge_in_hse06_ev": {"mean": 3.39, "standard_deviation": 0.18, "sites": 6}, "above_valence_edge_by_site_in_hse06_ev": [0.63, 0.79, 0.89, 1.18, 0.97, 1.06], "above_valence_edge_in_r2scan_ev": {"mean": 0.66, "standard_deviation": 0.24, "sites": 6}, "notes_on_hse06": ["At 2 of the 6 sites the spin changes on the atoms beside the Cu, and hardly on the Cu itself."]}, {"charges": "+2/+1", "above_valence_edge_in_hse06_ev": {"mean": 2.61, "standard_deviation": 0.33, "sites": 6}, "below_conduction_edge_in_hse06_ev": {"mean": 1.7, "standard_deviation": 0.37, "sites": 6}, "above_valence_edge_by_site_in_hse06_ev": [2.35, 2.88, 2.17, 2.66, 2.55, 3.05], "above_valence_edge_in_r2scan_ev": {"mean": 1.79, "standard_deviation": 0.28, "sites": 6}}, {"charges": "+1/0", "above_valence_edge_in_hse06_ev": {"mean": 3.89, "standard_deviation": 0.14, "sites": 6}, "below_conduction_edge_in_hse06_ev": {"mean": 0.42, "standard_deviation": 0.1, "sites": 6}, "above_valence_edge_by_site_in_hse06_ev": [3.86, 3.67, 4.03, 3.93, 4.03, 3.83], "above_valence_edge_where_all_carriers_are_on_or_beside_the_defect_in_hse06_ev": {"mean": 3.93, "sites": 1}, "above_valence_edge_in_r2scan_ev": {"mean": 3.07, "standard_deviation": 0.1, "sites": 6}, "notes_on_hse06": ["At 5 of the 6 sites a carrier lies mainly on the film's atoms beyond the defect's first neighbours at charge 0, in a trap that the film has anyway or that the defect made.", "At 1 of the 6 sites the spin changes on the atoms beside the Cu, and hardly on the Cu itself."]}, {"charges": "0/−1", "above_valence_edge_in_hse06_ev": {"mean": 3.9, "standard_deviation": 0.23, "sites": 6}, "below_conduction_edge_in_hse06_ev": {"mean": 0.41, "standard_deviation": 0.19, "sites": 6}, "above_valence_edge_by_site_in_hse06_ev": [3.79, 3.51, 4.01, 3.98, 4.19, 3.94], "above_valence_edge_in_r2scan_ev": {"mean": 3.15, "standard_deviation": 0.23, "sites": 5}, "notes_on_hse06": ["At 5 of the 6 sites a carrier lies mainly on the film's atoms beyond the defect's first neighbours at charge 0 and −1, in a trap that the film has anyway or that the defect made.", "At 1 of the 6 sites a carrier lies mainly on the film's atoms beyond the defect's first neighbours at charge −1, in a trap that the film has anyway or that the defect made."]}, {"charges": "+1/−1", "above_valence_edge_in_hse06_ev": {"mean": 3.9, "standard_deviation": 0.18, "sites": 6}, "below_conduction_edge_in_hse06_ev": {"mean": 0.42, "standard_deviation": 0.14, "sites": 6}, "above_valence_edge_by_site_in_hse06_ev": [3.82, 3.59, 4.02, 3.95, 4.11, 3.89], "above_valence_edge_in_r2scan_ev": {"mean": 3.12, "standard_deviation": 0.16, "sites": 5}, "notes_on_hse06": ["At all 6 sites a carrier lies mainly on the film's atoms beyond the defect's first neighbours at charge −1, in a trap that the film has anyway or that the defect made."]}], "vertical_levels": [{"from_charge": "+3", "to_charge": "+2", "above_valence_edge_in_hse06_ev": {"mean": 2.25, "standard_deviation": 0.2, "sites": 6}, "below_conduction_edge_in_hse06_ev": {"mean": 2.07, "standard_deviation": 0.15, "sites": 6}, "above_valence_edge_by_site_in_hse06_ev": [2.27, 1.93, 2.52, 2.36, 2.2, 2.19]}, {"from_charge": "+2", "to_charge": "+3", "above_valence_edge_in_hse06_ev": {"mean": -0.24, "standard_deviation": 0.08, "sites": 4}, "below_conduction_edge_in_hse06_ev": {"mean": 4.54, "standard_deviation": 0.07, "sites": 4}, "above_valence_edge_by_site_in_hse06_ev": [null, -0.33, null, -0.16, -0.27, -0.2], "notes_on_hse06": ["At 2 of the 6 sites there is no value, as a carrier lay away from the defect, the orbital nearest the gap wasn't the defect's, the changed state wasn't found on it, or a calculation failed. Any mean leaves such sites out.", "At 4 of the 6 sites it lies within the valence band."]}, {"from_charge": "+2", "to_charge": "+1", "above_valence_edge_in_hse06_ev": {"mean": 4.01, "standard_deviation": 0.42, "sites": 6}, "below_conduction_edge_in_hse06_ev": {"mean": 0.31, "standard_deviation": 0.44, "sites": 6}, "above_valence_edge_by_site_in_hse06_ev": [3.39, 4.17, 3.55, 4.26, 4.33, 4.33], "notes_on_hse06": ["At 1 of the 6 sites it lies within the conduction band."]}, {"from_charge": "+1", "to_charge": "+2", "above_valence_edge_in_hse06_ev": {"mean": 1.1, "standard_deviation": 0.26, "sites": 6}, "below_conduction_edge_in_hse06_ev": {"mean": 3.22, "standard_deviation": 0.29, "sites": 6}, "above_valence_edge_by_site_in_hse06_ev": [1.02, 0.99, 0.8, 0.99, 1.21, 1.56]}, {"from_charge": "0", "to_charge": "+1", "above_valence_edge_in_hse06_ev": {"mean": 2.87, "sites": 1}, "below_conduction_edge_in_hse06_ev": {"mean": 1.43, "sites": 1}, "above_valence_edge_by_site_in_hse06_ev": [null, null, null, 2.87, null, null], "notes_on_hse06": ["At 5 of the 6 sites there is no value, as a carrier lay away from the defect, the orbital nearest the gap wasn't the defect's, the changed state wasn't found on it, or a calculation failed. Any mean leaves such sites out."]}], "u_by_charge_in_hse06_ev": {"+2": {"mean": 1.78, "standard_deviation": 0.3, "sites": 4}}, "states_in_hse06": [{"charge": "+3", "sites_by_where_its_carriers_lie": {"on or beside the defect": 6}, "sites_where_it_is_the_lowest_of_the_charges_tried_somewhere_in_the_gap": 6, "sites_by_unpaired_electrons": {"0": 4, "2": 2}, "sites_by_element_with_most_spin": {"O": 2}, "spin_on_the_added_Cu_where_the_state_has_unpaired_electrons": {"mean": 0.77, "standard_deviation": 0.0, "sites": 2}, "bonds_of_the_added_Cu": {"O": {"mean_number": 3.8, "mean_length_angstrom": 1.87}}, "formation_energy_in_r2scan_ev": {"mean": -4.28, "standard_deviation": 0.64, "sites": 6}}, {"charge": "+2", "sites_by_where_its_carriers_lie": {"on or beside the defect": 6}, "sites_where_it_is_the_lowest_of_the_charges_tried_somewhere_in_the_gap": 6, "sites_by_unpaired_electrons": {"1": 6}, "sites_by_element_with_most_spin": {"Cu": 6}, "spin_on_the_added_Cu_where_the_state_has_unpaired_electrons": {"mean": 0.75, "standard_deviation": 0.03, "sites": 6}, "bonds_of_the_added_Cu": {"O": {"mean_number": 3.8, "mean_length_angstrom": 1.96}}, "formation_energy_in_r2scan_ev": {"mean": -3.62, "standard_deviation": 0.43, "sites": 6}}, {"charge": "+1", "sites_by_where_its_carriers_lie": {"on or beside the defect": 6}, "sites_where_it_is_the_lowest_of_the_charges_tried_somewhere_in_the_gap": 6, "sites_by_unpaired_electrons": {"0": 6}, "bonds_of_the_added_Cu": {"O": {"mean_number": 2.5, "mean_length_angstrom": 1.98}}, "formation_energy_in_r2scan_ev": {"mean": -1.83, "standard_deviation": 0.19, "sites": 6}}, {"charge": "0", "sites_by_where_its_carriers_lie": {"some trapped elsewhere in the film": 5, "on or beside the defect": 1}, "sites_where_it_is_the_lowest_of_the_charges_tried_somewhere_in_the_gap": 3, "sites_by_unpaired_electrons": {"1": 6}, "sites_by_element_with_most_spin": {"Nb": 6}, "the_guests_spin_and_bonds_are_of": "the 1 of these sites with no carrier elsewhere", "spin_on_the_added_Cu_where_the_state_has_unpaired_electrons": {"mean": 0.01, "sites": 1}, "bonds_of_the_added_Cu": {"O": {"mean_number": 3.0, "mean_length_angstrom": 2.07}}, "formation_energy_in_r2scan_ev": {"mean": 1.25, "standard_deviation": 0.17, "sites": 6}}, {"charge": "−1", "sites_by_where_its_carriers_lie": {"some trapped elsewhere in the film": 6}, "sites_where_it_is_the_lowest_of_the_charges_tried_somewhere_in_the_gap": 6, "sites_by_unpaired_electrons": {"2": 4, "0": 2}, "sites_by_element_with_most_spin": {"Nb": 4}, "spin_on_the_added_Cu_where_the_state_has_unpaired_electrons": {"mean": 0.01, "standard_deviation": 0.0, "sites": 4}, "bonds_of_the_added_Cu": {"O": {"mean_number": 2.8, "mean_length_angstrom": 2.01}}, "formation_energy_in_r2scan_ev": {"mean": 4.42, "standard_deviation": 0.3, "sites": 5}}], "film": {"cells": 6, "atoms_in_a_cell": {"Nb": 30, "O": 75}, "atoms_of_all_its_cells_by_number_of_bonds_in_r2scan": {"Nb": {"4": 2, "5": 55, "6": 112, "7": 11}, "O": {"1": 3, "2": 316, "3": 127, "4": 4}}, "density_in_r2scan_rvv10_g_per_cm3": 4.32, "static_dielectric_constant_in_r2scan": 28.46, "electronic_dielectric_constant_in_r2scan": 4.97, "gap_in_hse06_ev": 4.31, "gap_in_r2scan_ev": 3.21, "cells_found_to_trap_one_hole_stably_with_nothing_added_in_hse06": "6 of 6", "level_of_that_hole_above_valence_edge_in_hse06_ev": {"mean": 1.13, "standard_deviation": 0.15, "sites": 6}, "cells_found_to_trap_one_electron_stably_with_nothing_added_in_hse06": "6 of 6", "level_of_that_electron_above_valence_edge_in_hse06_ev": {"mean": 3.94, "standard_deviation": 0.12, "sites": 6}}, "notes_on_the_results": {"warnings": ["A later check found that this learned potential's quench tends to leave Nb₂O₅ too open. We haven't tested how that affects the defects."]}, "run_times": ["a batch of r²SCAN relaxations in our DFT code, 217 runs (105 to 106 atoms): 14 to 780 s each on 16 vCPUs (AMD EPYC, Intel Xeon).", "a batch of HSE06 relaxations in our DFT code, 54 runs (105 to 106 atoms): 46 to 1,136 s each on 16 vCPUs (AMD EPYC, Intel Xeon).", "a batch of HSE06 single points in our DFT code, 6 runs (106 atoms): 214 to 332 s each on 16 vCPUs (AMD EPYC).", "a further HSE06 single point in our DFT code, 7 runs (106 atoms): 177 to 1,044 s each on 8 vCPUs (Intel Xeon).", "a further r²SCAN relaxation in our DFT code, 2 runs (106 atoms): 442 to 549 s each on 5 vCPUs (Intel Xeon).", "a further r²SCAN relaxation in our DFT code (106 atoms): 336 s on 6 vCPUs (Intel Xeon).", "a further HSE06 relaxation in our DFT code, 3 runs (106 atoms): 1,172 to 1,253 s each on 8 vCPUs (Intel Xeon).", "a further r²SCAN relaxation in our DFT code (106 atoms): 88 s on 16 vCPUs (Intel Xeon).", "a further HSE06 single point in our DFT code, with no result (106 atoms): 5 s on 8 vCPUs (Intel Xeon).", "a further HSE06 single point in our DFT code (106 atoms): 308 s on 16 vCPUs (Intel Xeon)."]}